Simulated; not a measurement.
{"formula": "Ti2TaB", "space_group": "Cmcm", "property": "relaxed structure and formation energy", "method": {"name": "r²SCAN", "program": "dft", "known_error": "On alloys and other crystals with few anions or none in our tests, it missed measured formation enthalpies by 0.05 eV per atom and volumes by 1.5% on average. Its competing phases and elements may have used any of our builds. Put on one zero, their energies agreed within 0.13 meV per atom in nine of ten, but about one magnetic run in fifty ended in another state."}, "notes": ["A learned potential took the relaxation's first steps, and DFT finished it. No distortion of lower symmetry was looked for, except any that an order of spins or orbitals brings, so the crystal may be unstable against one.", "The values with spin–orbit coupling rest on a further run, with no atom moved. All the others leave it out.", "The hull is built from a list of measured and predicted phases of these elements, in the same method. Most of those were relaxed by a learned potential and then loosely by DFT, which in a few left the potential's cell as it was.", "In our tests the cohesive energies of 22 transition metals missed by 0.4 eV per atom on average, and a compound carries its elements' errors in proportion.", "The states at the Fermi level are averaged over about 0.1 eV.", "The formation energy is relative to ω-Ti (lower in r²SCAN than its usual form), bcc Ta and α-rhombohedral B.", "Our list of phases has no other structure of this formula, so none was compared."], "values": {"formation_energy_eV_per_atom": -0.369, "energy_above_hull_meV_per_atom": 90, "cohesive_energy_eV_per_atom": 6.25, "band_gap_eV": 0.0, "states_at_fermi_level_per_eV_per_atom": 0.83, "unenhanced_sommerfeld_coefficient_mJ_per_K2_per_mol_of_atoms": 1.96, "density_g_per_cm3": 8.42, "volume_Å3_per_atom": 14.18, "magnetic_order": "none", "formation_energy_with_spin_orbit_eV_per_atom": -0.369, "band_gap_with_spin_orbit_eV": 0.0, "states_at_fermi_level_with_spin_orbit_per_eV_per_atom": 0.85, "dimensions_of_bonding": 3, "is_polar": false, "nearest_neighbours_Å": {"Ti–B": 2.36, "Ta–B": 2.4}, "neighbours": {"Ti": "3 B (2 at 2.36 and 1 at 2.51 Å), 6 Ti at 2.72 to 3.23 Å and 5 Ta (2 at 2.84, 2 at 2.99 and 1 at 3.07 Å)", "Ta": "3 B (2 at 2.40 and 1 at 2.98 Å, the nearest two 84° apart), 10 Ti (4 at 2.84, 4 at 2.99 and 2 at 3.07 Å) and 2 Ta at 3.23 Å", "B": "6 Ti (4 at 2.36 and 2 at 2.51 Å) and 3 Ta (2 at 2.40 and 1 at 2.98 Å)"}, "lowest_mixture_of_other_formulas": [{"formula": "Ti", "share_of_atoms": 0.438}, {"formula": "Ta3B2", "space_group": "P4/mbm", "share_of_atoms": 0.312, "formation_energy_eV_per_atom": -0.741, "structure_is_from": "the Materials Project"}, {"formula": "TiTaB2", "space_group": "Amm2", "share_of_atoms": 0.25, "formation_energy_eV_per_atom": -0.912, "structure_is_by_analogy": true}], "energy_above_that_mixture_meV_per_atom": 90}, "structure": {"cell": {"a": 3.23, "b": 9.506, "c": 7.388}, "sites": [["Ti", "8f", 0, 0.1425, 0.0532], ["Ta", "4c", 0, 0.4265, 0.25], ["B", "4c", 0, 0.7395, 0.25]], "relaxed_in": "r²SCAN", "before_relaxation": {"source": "a calculated one from the Alexandria database", "space_group": "Cmcm", "cell": {"a": 3.246, "b": 9.525, "c": 7.4}, "sites": [["Ti", "8f", 0, 0.1423, 0.0534], ["Ta", "4c", 0, 0.426, 0.25], ["B", "4c", 0, 0.7395, 0.25]]}}, "notes_on_the_results": {"notes": ["No lower state came from starting with parallel or opposed spins. The first, coarse run had moments, which died in the relaxation."]}, "run_times": {"relaxation_and_ground_state": ["The learned potential PET-MAD, first guess at the structure, which DFT may not use (8 atoms): 19 s on 4 vCPUs (AMD EPYC).", "r²SCAN single point, 13 runs (8 atoms): from 12 s (288 k-points, light settings) to 45 s (288 k-points, spin-polarised, light settings) on 4 vCPUs (Intel Xeon), summing to 6.4 min.", "r²SCAN single point, 4 runs (16 atoms, 144 k-points, spin-polarised, light settings): 7 to 8 s each on 16 vCPUs (AMD EPYC), summing to 30 s.", "r²SCAN relaxation, 2 runs (8 atoms, 400 k-points, spin-polarised, 7 steps): 12 to 32 s each on 16 vCPUs.", "r²SCAN single point with band energies (8 atoms, 384 k-points, bands at 318 k-points): 9 s on 16 vCPUs (Intel Xeon).", "r²SCAN single point with density of states (8 atoms, 162 k-points, 1,296-point k-mesh for the density of states): 18 s on 4 vCPUs (Intel Xeon).", "r²SCAN+SOC single point with density of states (8 atoms, 162 k-points, 1,296-point k-mesh for the density of states): 32 s on 16 vCPUs (Intel Xeon).", "Together these used 59 vCPU-minutes."]}}